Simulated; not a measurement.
{"formula": "FrCu3SeS", "space_group": "P3m1", "property": "refractive index and optical absorption", "method": {"name": "r²SCAN+rVV10 by independent particles, moved to HSE06's gap, without excitons, local fields, phonons or spin–orbit coupling", "program": "dft", "known_error": "In our tests on 54 crystals with direct gaps over 1.2 eV, it missed the refractive index measured below the gap by 3% on average, while Abbe numbers were about a quarter too high, and absorption near the edge was often only half the measured."}, "notes": ["The onsets share the error of HSE06's gap. In our tests on 80 compounds of Cu or Ag, HSE06 missed the measured gap by 0.35 eV on average, and was usually too narrow.", "The remaining notes are on the crystal's structure and ground state.", "Nearly all the compounds of Fr from which the hull is built are copies of like elements' compounds, so a missing competing phase is likelier than usual.", "r²SCAN+rVV10 puts Cu's and Ag's filled d levels too high, so such a compound's gap is typically 0.6 to 1.1 eV too narrow, and can close."], "structure": {"cell": {"a": 5.294, "c": 7.027}, "sites": [["Fr", "1a", 0, 0, 0], ["Cu", "3d", 0.5002, 0.4998, 0.4745], ["Se", "1b", "1/3", "2/3", 0.7153], ["S", "1c", "2/3", "1/3", 0.2571]], "relaxed_in": "r²SCAN+rVV10", "starting_structure": "a guess, made by putting other elements into another crystal's structure, with its cell estimated from like compounds, by learned potentials and a fit to DFT's volumes"}, "values": {"refractive_index_at_long_wavelengths": 2.23, "electronic_permittivity": 4.96, "refractive_index_at_589_nm": 2.44, "refractive_index_at_589_nm_by_polarisation": {"across c": 2.57, "along c": 2.16}, "birefringence_at_long_wavelengths": 0.225, "birefringence_at_589_nm": 0.413, "abbe_number": null, "onset_of_direct_absorption_at_1_per_μm_eV": 2.65, "onset_above_band_gap_eV": 0.02, "onset_of_direct_absorption_at_10_per_μm_eV": 2.8, "direct_absorption_at_589_nm_per_μm": 0, "efficiency_of_an_ideal_solar_cell_0.5_μm_thick_by_direct_absorption_percent": 9.5}, "ground_state": {"method": "r²SCAN+rVV10", "program": "dft", "energy_above_hull_meV_per_atom": 46, "magnetic_order": "none"}, "notes_on_the_results": {"notes": ["Every transition is moved up by 0.95 eV, which makes the least direct gap 2.65 eV, as in HSE06. That is also its band gap, to within 0.02 eV.", "The transition across r²SCAN+rVV10's least direct gap, at A, is allowed: its Kane energy 2|p|²/m is 2.83 eV, as a mean over polarisations (4.2 across c and 0.00 along c). That is summed over the 2 transitions within about 0.03 eV of the lowest.", "Some polarisation reaches 1 per μm at 2.65 eV, and at 3.72 eV all of them do, a spread of 1.07 eV. By axis, it is first reached at 2.65 eV across c and 3.72 eV along c.", "Up to 10 eV, the mean ε₂, smoothed by 0.1 eV, has peaks of 5.6 at 3.3 eV, 5.8 at 5.5 eV and 4.5 at 8.1 eV.", "The mean index rises by 0.2954 from 656 to 486 nm, for an Abbe number of 4.9, which doesn't count, since the crystal absorbs at or near those wavelengths.", "Sunlight (AM1.5G) offers 4.7 mA/cm² above the band gap of 2.63 eV, of which a film 500 nm thick on a mirror, with no reflection at its front, absorbs 4.4. With only the radiative loss of a perfect absorber with that gap, a film's efficiency would be 9.5%."]}, "run_times": {"this_property": ["HSE06 single point (6 atoms, 72 k-points): 16 s on 16 vCPUs (Intel Xeon).", "r²SCAN+rVV10 single point with independent-particle optics, 2 runs (6 atoms, 108 k-points): 30 s (1 k-point for the optics, 12 empty bands) and 6.2 min (31 empty bands, k·p interpolation between the k-points) on 4 vCPUs (Intel Xeon).", "Together these used 31 vCPU-minutes."]}}